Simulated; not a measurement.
{"formula": "RbBe2AlF8", "space_group": "R-3m", "property": "refractive index and optical absorption", "method": {"name": "r²SCAN by independent particles, moved to HSE06's gap, without excitons, local fields, phonons or spin–orbit coupling", "program": "dft", "known_error": "In our tests on 54 crystals with direct gaps over 1.2 eV, it missed the refractive index measured below the gap by 3% on average, while Abbe numbers were about a quarter too high, and absorption near the edge was often only half the measured."}, "notes": ["The onsets rest on HSE06's gap, which is too narrow in such halides, and leave out excitons, which lower a real edge and so take back part of that error. In our tests on five, that gap lay from 1.5 eV under the measured edge of absorption to 0.3 above it.", "The remaining notes are on the crystal's structure and ground state.", "The gap of a halide in r²SCAN is typically 25 to 35% too narrow, by our tests."], "structure": {"cell": {"a": 5.03, "c": 23.378}, "sites": [["Rb", "3a", 0, 0, 0], ["Be", "6c", 0, 0, 0.2365], ["Al", "3b", 0, 0, 0.5], ["F", "6c", 0, 0, 0.2999], ["F", "18h", 0.1667, 0.8333, 0.2118]], "relaxed_in": "r²SCAN", "starting_structure": "a calculated one from the Alexandria database"}, "values": {"refractive_index_at_long_wavelengths": 1.33, "electronic_permittivity": 1.77, "refractive_index_at_589_nm": 1.33, "birefringence_at_long_wavelengths": 0.001, "birefringence_at_589_nm": 0.001, "abbe_number": 130, "onset_of_direct_absorption_at_1_per_μm_eV": 9.24, "onset_above_band_gap_eV": 0.18, "onset_of_direct_absorption_at_10_per_μm_eV": 10.94, "direct_absorption_at_589_nm_per_μm": 0, "efficiency_of_an_ideal_solar_cell_0.5_μm_thick_by_direct_absorption_percent": 0.0}, "ground_state": {"method": "r²SCAN", "program": "dft", "energy_above_hull_meV_per_atom": 23, "magnetic_order": "none"}, "notes_on_the_results": {"notes": ["Every transition is moved up by 1.38 eV, which makes the least direct gap 9.18 eV, as in HSE06. The band gap in HSE06 is 9.06 eV, and without phonons nothing is absorbed between the two.", "The transition across r²SCAN's least direct gap, at Γ, is allowed: its Kane energy 2|p|²/m is 1.06 eV, as a mean over polarisations (1.6 across c and 0.00 along c). That is summed over the 2 transitions within about 0.03 eV of the lowest.", "Some polarisation reaches 1 per μm at 9.21 eV, and at 10.03 eV all of them do, a spread of 0.83 eV. By axis, it is first reached at 9.21 eV across c and 10.03 eV along c.", "Up to 16 eV, the mean ε₂, smoothed by 0.1 eV, has a peak of 1.1 at 13.3 eV."]}, "run_times": {"this_property": ["HSE06 single point with band energies (12 atoms, 32 k-points, bands at 1 k-point): 6 s on 16 vCPUs (AMD EPYC).", "r²SCAN single point with independent-particle optics (12 atoms, 108 k-points, 81 bands, k·p interpolation between the k-points): 35 s on 4 vCPUs (Intel Xeon).", "r²SCAN single point with independent-particle optics (12 atoms, 108 k-points, 1 k-point for the optics, 30 empty bands): 6 s on 4 vCPUs (AMD EPYC).", "Together these used 4.3 vCPU-minutes."]}}